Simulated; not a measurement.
{"formula": "Y2Si2O7", "space_group": "Pnma", "property": "lattice thermal conductivity", "of": {"temperature_K": 600}, "method": {"name": "the phonons' Boltzmann equation with three-phonon, four-phonon and isotope scattering, and wave-like tunnelling between branches, on forces from r²SCAN", "program": "The DFT code, phono3py 4.13 and FourPhonon 1.3, with our own scripts for the force constants", "known_error": "In our test of r²SCAN near 300 K on 44 crystals that are bonded in three dimensions, it lay typically 13% above single crystals' measured values and 50% above polycrystals', and one in ten was off by a factor of 2."}, "notes": ["The crystal is taken as perfectly ordered, and any mixing of its elements on one kind of site, as in a solid solution, would usually lower the conductivity, and greatly if their masses differ widely.", "The conductivity is a mean over directions, for the perfect lattice as it is at 0 K, whether or not that survives to this temperature.", "The force constants were fitted to the forces in 36 randomly displaced supercells, with Born charges found by perturbation theory with r²SCAN.", "The strongest bonds set the cubic forces' share, which says little of a loosely held atom.", "The carriers' medians are weighted by the heat that each mode carries, and that of the free path needn't be the product of the other two. These medians follow whichever modes still carry the heat, so more scattering can raise them.", "Branches are counted from the lowest at each wavevector.", "The phonons' mesh has 105 wavevectors, and a listed mode's share of the heat is that of all its equivalent wavevectors together. The modes nearest Γ also stand for the longer waves that the mesh misses, so their shares, and those of the lowest frequencies, depend on the mesh.", "Tunnelling between branches is in the conductivity, and is left out of the shares of the heat and of the medians.", "The grains' walls are taken to scatter every phonon. The values by axis within one grain have the bulk crystal's tunnelling.", "An element's sites are numbered in the order in which the structure lists them.", "Wavevectors q are in the reciprocal axes of the conventional cell.", "The remaining notes are on the crystal's structure and ground state.", "The gap in r²SCAN is typically 20 to 30% too narrow, by our tests."], "caution": "The crystal's structure or ground state is in some doubt; see the notes after the results.", "values": {"conductivity_W_per_m_K": 3.1, "conductivity_by_axis_W_per_m_K": {"a": 2.8, "b": 3.4, "c": 3.1}, "isotopically_pure_conductivity_W_per_m_K": 3.1, "conductivity_in_100_nm_grains_W_per_m_K": 2.5, "conductivity_by_axis_within_one_100_nm_grain_W_per_m_K": {"a": 2.2, "b": 2.8, "c": 2.5}, "frequency_below_which_heat_is_carried_in_100_nm_grains_cm-1": {"50%": 74, "90%": 199}, "percent_of_heat_by_the_lowest_three_branches_in_100_nm_grains": 58, "lattice_thermal_diffusivity_mm2_per_s": 1.1, "isochoric_heat_capacity_MJ_per_m3_K": 2.87, "heat_carriers": {"median_free_path_nm": 22, "median_speed_km_per_s": 3.6, "median_lifetime_ps": 5.8, "percent_of_heat_capacity_that_carries_half_the_heat": 0.51}, "frequency_below_which_heat_is_carried_cm-1": {"50%": 66, "90%": 165}, "percent_of_heat_by_frequency_cm-1": {"0 to 50": 28, "50 to 100": 49, "100 to 150": 12, "150 to 200": 4, "200 to 250": 2, "250 to 300": 1, "over 300": 5}, "percent_of_heat_by_branch": {"1": 29, "2": 21, "3": 16, "4": 5, "5": 7, "6": 2, "7 to 132": 21}, "modes_that_carry_the_most_heat": [{"branch": 3, "at": "q = (0, 1/5, 0)", "equivalent_wavevectors": 2, "frequency_cm-1": 58, "speed_km_per_s": 6.9, "lifetime_ps": 8.9, "percent_of_heat": 4.2}, {"branch": 3, "at": "q = (0, 0, 1/7)", "equivalent_wavevectors": 2, "frequency_cm-1": 61, "speed_km_per_s": 6.1, "lifetime_ps": 9.1, "percent_of_heat": 4.0}, {"branch": 1, "at": "q = (1/3, 0, 0)", "equivalent_wavevectors": 2, "frequency_cm-1": 32, "speed_km_per_s": 3.9, "lifetime_ps": 21, "percent_of_heat": 3.2}, {"branch": 2, "at": "q = (1/3, 0, 0)", "equivalent_wavevectors": 2, "frequency_cm-1": 33, "speed_km_per_s": 4.0, "lifetime_ps": 19, "percent_of_heat": 3.1}, {"branch": 1, "at": "q = (1/3, 0, 1/7)", "equivalent_wavevectors": 4, "frequency_cm-1": 45, "speed_km_per_s": 3.4, "lifetime_ps": 14, "percent_of_heat": 3.1}, {"branch": 2, "at": "q = (0, 1/5, 0)", "equivalent_wavevectors": 2, "frequency_cm-1": 42, "speed_km_per_s": 5.0, "lifetime_ps": 12, "percent_of_heat": 3.0}, {"branch": 1, "at": "q = (1/3, 1/5, 1/7)", "equivalent_wavevectors": 8, "frequency_cm-1": 50, "speed_km_per_s": 3.2, "lifetime_ps": 8.6, "percent_of_heat": 3.0}, {"branch": 1, "at": "q = (0, 1/5, 1/7)", "equivalent_wavevectors": 4, "frequency_cm-1": 39, "speed_km_per_s": 3.0, "lifetime_ps": 17, "percent_of_heat": 2.9}], "heat_capacity_weighted_anharmonic_linewidth_percent_of_frequency": 3.2, "cubic_forces_at_classical_thermal_displacements_percent_of_harmonic": 18, "four_phonon_percent_of_heat_carrying_phonons_scattering": 7, "tunnelling_percent_of_conductivity": 21}, "structure": {"cell": {"a": 13.68, "b": 8.154, "c": 5.032}, "sites": [["Y", "8d", 0.1255, 0.0096, 0.1605], ["Si", "4c", 0.1812, 0.25, 0.6222], ["Si", "4c", 0.4595, 0.25, 0.1246], ["O", "4c", 0.0797, 0.25, 0.4391], ["O", "4c", 0.1552, 0.25, 0.9336], ["O", "4c", 0.3995, 0.25, 0.8482], ["O", "8d", 0.0476, 0.5812, 0.7913], ["O", "8d", 0.2328, 0.0858, 0.5115]], "relaxed_in": "r²SCAN", "starting_structure": "a calculated one from the Materials Project"}, "ground_state": {"method": "r²SCAN", "program": "dft", "energy_above_hull_meV_per_atom": 5, "magnetic_order": "none"}, "notes_on_the_results": {"notes": ["The conductivity would be 6% higher without four-phonon scattering, and unchanged in the relaxation-time approximation.", "Our own correction for the longest sound waves, which phono3py's mesh samples poorly, gives 16% of the conductivity.", "Tunnelling isn't calculated again for the mean values without four-phonon scattering, with one isotope of each element and in grains, but is held at 0.65 W/(m K).", "By the fitted force constants, the lowest optical mode at Γ is 81 cm⁻¹, moving the atoms mostly along c, with 55% of its kinetic energy on Y, 29% on O (12% on O4) and 16% on Si (10% on Si2); and the lowest mode of the waves that double the cell, at q = (1/2, 0, 0), is 47 cm⁻¹, moving the atoms mostly along c, with 54% of its kinetic energy on Y, 31% on O and 16% on Si.", "A separate calculation of its harmonic spectrum, by frozen waves, found no imaginary mode at its own wavevectors.", "The remaining notes are on the crystal's structure and ground state.", "The crystal lies 5 meV per atom above another structure of this formula, a measured one (COD 2013549) in space group C2/m."]}, "run_times": {"this_property": ["Drawing of randomly displaced supercells: 4 s on 4 vCPUs (AMD EPYC).", "r²SCAN single point, 40 runs: from 12 s (132 atoms, 2 k-points) to 75 s (220 atoms, 4 k-points) on 16 vCPUs (AMD EPYC), summing to 18 min.", "r²SCAN DFPT permittivity and Born charges with their ground state (44 atoms, 24 k-points, further k-points of its own for the field's response): 48 s on 16 vCPUs (AMD EPYC).", "phono3py and FourPhonon, phonon Boltzmann transport with three-phonon scattering and randomly sampled four-phonon processes, after a fit of force constants to given forces (44 atoms, 105 three-phonon q-points): 8.9 min on 16 vCPUs (AMD EPYC).", "Together these used 7.3 vCPU-hours."]}}